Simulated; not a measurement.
{"formula": "Hf3Mn2Co", "space_group": "Pmmm", "property": "barrier to an atom's migration", "of": {"atom": "Hf", "mechanism": "vacancy", "path": "the easiest"}, "method": {"name": "a search for hops in the learned potential PET-OMat, which gave no path to be calculated in r²SCAN", "program": "UPET 0.3.1 and ASE 3.30", "known_error": "For vacancies in eight pure metals in our tests, plain r²SCAN missed measured barriers by 0.12 eV on average."}, "notes": ["Within one search, any second potential only recalculates the energies, with no atom moved, and its figures aren't given here.", "The values leave out spin–orbit coupling.", "The remaining notes are on the crystal's structure and ground state.", "r²SCAN puts the magnetic metals Cr, Fe and Co too low in energy beside many of their compounds, so one that has been made can seem unstable, most of all where that element is among its competing phases.", "r²SCAN can give a metal moments that are too large, or that the real one lacks, and can choose the wrong order."], "structure": {"cell": {"a": 3.186, "b": 6.399, "c": 9.528}, "sites": [["Hf", "2m", 0, 0.2321, 0], ["Hf", "4u", 0, 0.2459, 0.3331], ["Mn", "2s", 0.5, 0, 0.1731], ["Mn", "2t", 0.5, 0.5, 0.1531], ["Co", "1d", 0.5, 0, 0.5], ["Co", "1h", 0.5, 0.5, 0.5]], "relaxed_in": "r²SCAN", "starting_structure": "a calculated one from the Alexandria database"}, "values": {"barrier_eV": null}, "ground_state": {"method": "r²SCAN", "program": "dft", "energy_above_hull_meV_per_atom": 96, "magnetic_order": "ferrimagnetic"}, "notes_on_the_results": {"notes": ["No barrier is given, since in the learned potential PET-OMat an atom of Mn leaves its own site and fills the vacancy, which is then no longer one of Hf.", "The search ran in the learned potential PET-OMat, in a supercell of 48 atoms that repeats every 9.0 Å, with the crystal's lattice held. The vacancy and its saddles were then relaxed again in a cell of 288 atoms (16.0 Å), whose energies are given.", "The vacancy can rest in several forms. The lowest turned up only along one of the paths, and is at Hf1 (1 atom of Mn has moved 3.0 Å). Another, which is 1.00 eV higher, is at Hf2. Another, which is 1.41 eV higher, is at Hf1.", "Energies are counted from the vacancy's lowest form. The vacancy's lowest hops are one from Hf2 to Hf2, of 3.18 Å along c, with its saddle at 1.73 eV; one from Hf2 to Hf2, of 3.19 Å along a, at 2.12 eV; one from Hf2 to Hf2, of 3.25 Å along b, at 2.15 eV; one from Hf2 to Hf2, of 3.15 Å along b, at 2.15 eV; one from Hf2 to Hf1, of 3.18 Å along c, at 2.53 eV. Of 18 candidate hops, 9 were followed to a saddle, and 3 of those proved to be several hops in a row. The search dropped 7 of the 18 beforehand, for lying over about 5 eV halfway or for sliding to another resting place.", "As the potential relaxes them, without DFT, the hops that it followed to a saddle cross the crystal along a at 2.12 eV, which fails a check and may be far off. That figure doesn't count as a value. Every barrier, place, length and energy here, but the perfect crystal's, comes from structures that the learned potential relaxed and DFT didn't.", "The remaining notes are on the crystal's structure and ground state.", "The crystal's relaxation began in space group P4/mmm with 6 atoms in the primitive cell, and didn't keep that symmetry."]}, "run_times": {"this_property": ["The learned potential PET-OMat, relaxations and nudged elastic bands for a vacancy's hops, then single points of the smaller cell in MACE-MPA-0 (47 atoms, at least 9 paths, minima and saddles relaxed again with 287 atoms): 67 min on 16 vCPUs (AMD EPYC)."]}}